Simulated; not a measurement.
{"formula": "Zr2MoGa", "space_group": "P4/mmm", "property": "relaxed structure and formation energy", "method": {"name": "r²SCAN", "program": "dft", "known_error": "On alloys and other crystals with few anions or none in our tests, it missed measured formation enthalpies by 0.05 eV per atom and volumes by 1.5% on average. Its competing phases and elements may have used any of our builds. Put on one zero, their energies agreed within 0.13 meV per atom in nine of ten, but about one magnetic run in fifty ended in another state."}, "notes": ["A learned potential took the relaxation's first steps, and DFT finished it. No distortion of lower symmetry was looked for, except any that an order of spins or orbitals brings, so the crystal may be unstable against one.", "The hull is built from a list of measured and predicted phases of these elements, in the same method. Most of those were relaxed by a learned potential and then loosely by DFT, which in a few left the potential's cell as it was.", "In our tests the cohesive energies of 22 transition metals missed by 0.4 eV per atom on average, and a compound carries its elements' errors in proportion.", "The states at the Fermi level are averaged over about 0.1 eV.", "The formation energy is relative to ω-Zr (lower in r²SCAN than its usual form), bcc Mo and α-Ga.", "Our list of phases has no other structure of this formula, so none was compared."], "values": {"formation_energy_eV_per_atom": -0.343, "energy_above_hull_meV_per_atom": 93, "cohesive_energy_eV_per_atom": 5.31, "band_gap_eV": 0.0, "states_at_fermi_level_per_eV_per_atom": 0.52, "unenhanced_sommerfeld_coefficient_mJ_per_K2_per_mol_of_atoms": 1.24, "density_g_per_cm3": 7.77, "volume_Å3_per_atom": 18.61, "magnetic_order": "none", "dimensions_of_bonding": 3, "is_polar": false, "nearest_neighbours_Å": {"Zr–Ga": 2.9, "Zr–Mo": 2.9}, "neighbours": {"Zr": "4 Mo at 2.90 Å, 4 Ga at 2.90 Å and 6 Zr (4 at 3.24 and 2 at 3.54 Å)", "Mo": "8 Zr at 2.90 Å and 4 Ga at 3.24 Å", "Ga": "8 Zr at 2.90 Å and 4 Mo at 3.24 Å"}, "shortest_distances_of_other_pairs_Å": {"Mo–Mo": 3.54, "Ga–Ga": 3.54}, "lowest_mixture_of_other_formulas": [{"formula": "Zr3Ga2", "space_group": "P4/mbm", "share_of_atoms": 0.625, "formation_energy_eV_per_atom": -0.619, "structure_is_from": "the Materials Project"}, {"formula": "ZrMo2", "space_group": "Fd-3m", "share_of_atoms": 0.375, "formation_energy_eV_per_atom": -0.13, "structure_is_from": "the Materials Project"}], "energy_above_that_mixture_meV_per_atom": 93}, "structure": {"cell": {"a": 4.584, "c": 3.542}, "sites": [["Zr", "2e", 0, 0.5, 0.5], ["Mo", "1a", 0, 0, 0], ["Ga", "1c", 0.5, 0.5, 0]], "relaxed_in": "r²SCAN", "before_relaxation": {"source": "a calculated one from the Alexandria database", "space_group": "P4/mmm", "cell": {"a": 4.598, "c": 3.563}, "sites": [["Zr", "2e", 0, 0.5, 0.5], ["Mo", "1a", 0, 0, 0], ["Ga", "1c", 0.5, 0.5, 0]]}}, "notes_on_the_results": {"notes": ["No lower state came from starting with parallel or opposed spins."]}, "run_times": {"relaxation_and_ground_state": ["The learned potential PET-MAD, first guess at the structure, which DFT may not use (4 atoms): 9 s on 4 vCPUs (AMD EPYC).", "r²SCAN single point, 10 runs: from 5 s (4 atoms, 432 k-points, light settings) to 23 s (8 atoms, 216 k-points, spin-polarised, light settings) on 4 vCPUs (Intel Xeon), summing to 2.2 min.", "r²SCAN relaxation (4 atoms, 504 k-points, 4 steps): 9 s on 4 vCPUs (Intel Xeon).", "r²SCAN relaxation (4 atoms, 2,816 k-points, 5 steps): 12 s on 16 vCPUs (Intel Xeon).", "r²SCAN single point with band energies (4 atoms, 588 k-points, bands at 265 k-points): 12 s on 4 vCPUs (Intel Xeon).", "Together these used 14 vCPU-minutes."]}}